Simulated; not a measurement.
{"formula": "C16H10Fe2N2O5S", "space_group": "P-1", "property": "relaxed structure and formation energy", "method": {"name": "r²SCAN+rVV10", "program": "dft", "known_error": "On molecular and organic crystals with hydrogen in our tests, none with a Hubbard U, it put 14 formation energies 0.1 eV per atom below their measured enthalpies, and made volumes 5% too small, on average. Its competing phases and elements may have used any of our builds. Put on one zero, their energies agreed within 0.13 meV per atom in nine of ten, but about one magnetic run in fifty ended in another state."}, "notes": ["The hull is built from a list of measured and predicted phases of these elements, in the same method. Most of those were relaxed by a learned potential and then loosely by DFT, which in a few left the potential's cell as it was.", "In our tests the cohesive energies of 22 transition metals missed by 0.4 eV per atom on average, and a compound carries its elements' errors in proportion.", "The formation energy leaves out zero-point energy, which matters with so much hydrogen.", "The cohesive energy is relative to free atoms, and not to free molecules.", "An organic compound can lie far above the hull and still keep, since its bonds change only over high barriers.", "The groups are judged by their atoms' distances, and leave out bonds to metals.", "A label such as N1 counts that element's sites, in the structure's order.", "Our list of phases has no other structure of this formula, so none was compared.", "In a crystal of molecules, the gap in r²SCAN+rVV10 was typically 35 to 45% narrower than by G₀W₀ in our tests."], "structure": {"cell": {"a": 8.841, "b": 9.099, "c": 11.464, "alpha": 102.63, "beta": 102.1, "gamma": 107.34}, "sites": [["N", "2i", 0.0692, 0.036, 0.3179], ["N", "2i", 0.1784, 0.3743, 0.1532], ["H", "2i", 0.0741, 0.693, 0.4599], ["H", "2i", 0.1112, 0.5438, 0.2608], ["H", "2i", 0.1821, 0.0327, 0.7013], ["H", "2i", 0.1534, 0.107, 0.9241], ["H", "2i", 0.1924, 0.263, 0.6163], ["H", "2i", 0.1867, 0.7455, 0.1504], ["H", "2i", 0.3023, 0.6808, 0.9712], ["H", "2i", 0.3323, 0.8703, 0.4357], ["H", "2i", 0.3312, 0.4123, 0.912], ["H", "2i", 0.367, 0.1806, 0.0027], ["Fe", "2i", 0.1095, 0.2142, 0.2448], ["Fe", "2i", 0.3858, 0.1677, 0.3093], ["C", "2i", 0.0721, 0.06, 0.6712], ["C", "2i", 0.0761, 0.1867, 0.6224], ["C", "2i", 0.0719, 0.7893, 0.4188], ["C", "2i", 0.0997, 0.8148, 0.8121], ["C", "2i", 0.1611, 0.3621, 0.3882], ["C", "2i", 0.1614, 0.5192, 0.1836], ["C", "2i", 0.2136, 0.0126, 0.3524], ["C", "2i", 0.2037, 0.6316, 0.1213], ["C", "2i", 0.2167, 0.8892, 0.4061], ["C", "2i", 0.2376, 0.3381, 0.0555], ["C", "2i", 0.2461, 0.1743, 0.0149], ["C", "2i", 0.2678, 0.5956, 0.0224], ["C", "2i", 0.2841, 0.4468, 0.9895], ["C", "2i", 0.4508, 0.2778, 0.4682], ["C", "2i", 0.4848, 0.6759, 0.7345], ["C", "2i", 0.4959, 0.0366, 0.2975], ["O", "2i", 0.1892, 0.4623, 0.4799], ["O", "2i", 0.2388, 0.832, 0.8414], ["O", "2i", 0.4015, 0.5767, 0.7644], ["O", "2i", 0.441, 0.0577, 0.7107], ["O", "2i", 0.4925, 0.3453, 0.5737], ["S", "2i", 0.1956, 0.0566, 0.1189]], "relaxed_in": "r²SCAN+rVV10", "before_relaxation": {"source": "a measured one from the Crystallography Open Database", "space_group": "P-1", "cell": {"a": 9.051, "b": 9.224, "c": 11.929, "alpha": 101.14, "beta": 102.52, "gamma": 107.42}, "sites": [["N", "2i", 0.069, 0.038, 0.313], ["N", "2i", 0.1787, 0.3752, 0.152], ["H", "2i", 0.0741, 0.7119, 0.4462], ["H", "2i", 0.1264, 0.5448, 0.2439], ["H", "2i", 0.1633, 0.0362, 0.6973], ["H", "2i", 0.1656, 0.1245, 0.9413], ["H", "2i", 0.1663, 0.2449, 0.6172], ["H", "2i", 0.2008, 0.7286, 0.143], ["H", "2i", 0.304, 0.6691, 0.9852], ["H", "2i", 0.309, 0.874, 0.4227], ["H", "2i", 0.3222, 0.4223, 0.9307], ["H", "2i", 0.3493, 0.1888, 0.0142], ["Fe", "2i", 0.1082, 0.2144, 0.2402], ["Fe", "2i", 0.3793, 0.168, 0.304], ["C", "2i", 0.068, 0.0558, 0.6734], ["C", "2i", 0.0704, 0.1799, 0.6249], ["C", "2i", 0.0721, 0.7939, 0.4119], ["C", "2i", 0.101, 0.8146, 0.819], ["C", "2i", 0.1527, 0.3572, 0.3794], ["C", "2i", 0.1668, 0.5195, 0.1804], ["C", "2i", 0.2094, 0.013, 0.3453], ["C", "2i", 0.2113, 0.6308, 0.1204], ["C", "2i", 0.2123, 0.8906, 0.3975], ["C", "2i", 0.2356, 0.3406, 0.0584], ["C", "2i", 0.2417, 0.1791, 0.0201], ["C", "2i", 0.2715, 0.5952, 0.0264], ["C", "2i", 0.283, 0.449, 0.9946], ["C", "2i", 0.4451, 0.2712, 0.4591], ["C", "2i", 0.4899, 0.6712, 0.7349], ["C", "2i", 0.4967, 0.043, 0.2964], ["O", "2i", 0.1764, 0.4486, 0.4667], ["O", "2i", 0.2345, 0.8313, 0.8509], ["O", "2i", 0.4061, 0.5703, 0.7585], ["O", "2i", 0.435, 0.0432, 0.7086], ["O", "2i", 0.4854, 0.3319, 0.5587], ["S", "2i", 0.1945, 0.0618, 0.1216]]}}, "values": {"formation_energy_eV_per_atom": -0.234, "energy_above_hull_meV_per_atom": 289, "cohesive_energy_eV_per_atom": 5.33, "band_gap_eV": 2.38, "gap_is_direct": true, "least_direct_gap_eV": 2.38, "density_g_per_cm3": 1.84, "volume_Å3_per_atom": 11.4, "magnetic_order": "none", "covalent_groups_of_non_metals_per_formula_unit": {"C5H4N": 1, "C6H6NS": 1, "CO": 5}, "dimensions_of_bonding": 0, "is_polar": false, "nearest_neighbours_Å": {"H–C": 1.08, "C–O": 1.15, "N–C": 1.34, "Fe–C": 1.74, "C–S": 1.81}, "neighbours": {"N1 and N2": "2 C at 1.34 to 1.35 Å (118 to 122° apart) and 1 Fe at 1.96 to 2.00 Å", "H1, H2, H3, H4, H5, H6, H7, H8, H9 and H10": "1 C at 1.08 to 1.09 Å", "Fe1": "2 C at 1.74 and 1.75 Å (100° apart), 2 N at 1.96 and 2.00 Å, 1 S at 2.22 Å and 1 Fe at 2.59 Å", "Fe2": "4 C (2 at 1.75, 1 at 1.78 and 1 at 1.97 Å), 1 S at 2.26 Å and 1 Fe at 2.59 Å", "C1 and C6": "1 H at 1.08 Å, 1 N at 1.34 to 1.35 Å and 1 C at 1.38 Å (N–C–C 121 to 123°)", "C2, C3, C8, C9, C12 and C13": "1 H at 1.08 Å and 2 C at 1.38 to 1.40 Å (C–C–C 118 to 120°)", "C4, C5, C14, C15 and C16": "1 O at 1.15 to 1.16 Å and 1 Fe at 1.74 to 1.78 Å (O–C–Fe 175 to 179°)", "C7": "1 N at 1.35 Å, 1 C at 1.40 Å (N–C–C 119°) and 1 Fe at 1.97 Å", "C10": "1 N at 1.35 Å and 2 C at 1.39 and 1.49 Å", "C11": "2 H at 1.09 Å (107° apart), 1 C at 1.49 Å and 1 S at 1.81 Å (C–C–S 113°)", "O1, O2, O3, O4 and O5": "1 C at 1.15 to 1.16 Å", "S": "1 C at 1.81 Å and 2 Fe at 2.22 and 2.26 Å"}, "lowest_mixture_of_other_formulas": [{"formula": "C", "share_of_atoms": 0.427}, {"formula": "(NH4)2CO3·H2O", "space_group": "Pnma", "share_of_atoms": 0.295, "formation_energy_eV_per_atom": -0.855, "structure_is_from": "OQMD"}, {"formula": "NH4FeS2", "space_group": "C2/m", "share_of_atoms": 0.111, "formation_energy_eV_per_atom": -0.474, "structure_is_from": "our own calculations"}, {"formula": "Fe3O4", "space_group": "Fd-3m", "share_of_atoms": 0.097, "formation_energy_eV_per_atom": -1.677, "structure_is_from": "the Materials Project"}, {"formula": "NH3·H2O", "space_group": "Pbca", "share_of_atoms": 0.049, "formation_energy_eV_per_atom": -0.675}, {"formula": "H2O", "space_group": "R-3", "share_of_atoms": 0.021, "formation_energy_eV_per_atom": -1.067, "structure_is_from": "the Materials Project"}], "energy_above_that_mixture_meV_per_atom": 289}, "measured": ["Measured at an unlisted temperature: a = 9.051 Å, b = 9.224 Å, c = 11.929 Å, α = 101.14°, β = 102.52° and γ = 107.42° (Long et al., Dalton transactions, 2012; COD 7019871). The relaxed volume is 7.9% smaller. In the measured cell, the relaxed fractional coordinates put every atom but H within 0.19 Å of its measured place, and every H within 0.27 Å. A measured place of H is often rough, above all where it was found with X-rays, which hardly see H and put it too near the atom that it is bonded to."], "notes_on_the_results": {"notes": ["DFT reaches this structure both by itself and after a learned potential has taken the relaxation's first steps. No distortion of lower symmetry was looked for, except any that an order of spins or orbitals brings, so the crystal may be unstable against one.", "Its volume ends 8% smaller than in the measured structure from which it began. The calculation leaves out thermal and zero-point expansion.", "Through its 2 N and 1 S, Fe1 shares a corner with 1 Fe (Fe–S–Fe 71°). Through its 1 S, Fe2 shares a corner with 1 Fe (Fe–S–Fe 71°). That count leaves out C and O.", "The strongest bonds, judged by their lengths, form separate Fe₂C₁₆O₅N₂H₁₀S groups, and the shortest contact between those is H–O at 2.21 Å. Between atoms other than H it is O–O at 3.10 Å.", "The formation energy is relative to N₂ molecules, H₂ molecules, ferromagnetic bcc Fe, graphite, O₂ molecules and orthorhombic S₈.", "No moments survive from a start with parallel spins.", "The band gap is direct, at the zone-boundary point k = (0.5, −0.5, 0). The valence bands are as high at the zone-boundary point k = (0.5, 0, 0), to within 0.01 eV. The conduction bands are as low at the zone-boundary point k = (−0.5, 0.5, 0.5), to within 0.01 eV. Here k is in the reciprocal axes of the conventional cell."]}, "run_times": {"relaxation_and_ground_state": ["The learned potential PET-OMat, first guess at the structure, which DFT may not use (72 atoms): 53 s on 4 vCPUs (AMD EPYC).", "r²SCAN+rVV10 single point, 2 runs (72 atoms, spin-polarised): 33 s (18 k-points) and 48 s (12 k-points) on 16 vCPUs (Intel Xeon).", "r²SCAN+rVV10 relaxation, 5 runs (72 atoms): from 17 s (18 k-points, 2 steps) to 90 s (12 k-points, 13 steps) on 16 vCPUs (Intel Xeon), summing to 3.9 min.", "r²SCAN+rVV10 single point with band energies, 2 runs (72 atoms, 18 k-points): 47 s (bands at 38 k-points) and 95 s (bands at 68 k-points) on 16 vCPUs (Intel Xeon).", "Together these used 2.1 vCPU-hours."]}}